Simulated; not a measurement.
{"formula": "Ti2Pd3", "space_group": "Cmcm", "property": "core-level shift in X-ray photoemission", "of": {"line": "Pd 3d", "reference": "palladium, in space group 225"}, "method": {"name": "r²SCAN without spin–orbit coupling, with a core electron lifted to the Fermi level on one atom in a supercell of 60 atoms, and the valence electrons relaxed (ΔSCF). Our own script subtracts the reference crystal's result", "program": "VASP 6.6.1", "known_error": "In our tests on 43 lines of metals it missed the measured shifts by 0.3 eV on average, and Pd's and Pt's in intermetallics were about 0.6 too high."}, "notes": ["The sites of Pd are numbered as the structure lists them, and a value without a site is the mean over its atoms.", "A positive shift is a higher binding energy than the reference's. The initial-state part is from the level's depth in the ground state, and the screening part is positive where the hole is screened less well than in the reference. Satellites, vibrations and surfaces are left out.", "The level's depth is from the crystal's own cell, and the screening part from two runs of the supercell with the same settings, with the hole and without. There the hole's atom is a species of its own, and the others may have softer PAW files.", "The reference was calculated at its measured structure."], "structure": {"cell": {"a": 14.291, "b": 4.69, "c": 4.599}, "sites": [["Ti", "8g", 0.1079, 0.2303, 0.25], ["Pd", "4c", 0, 0.7039, 0.25], ["Pd", "8g", 0.1946, 0.719, 0.25]], "relaxed_in": "r²SCAN", "starting_structure": "a measured one from the Crystallography Open Database"}, "values": {"binding_energy_from_the_fermi_level_eV": 336.65, "binding_energy_shift_eV": 1.57, "initial_state_part_eV": 1.09, "screening_part_eV": 0.49, "binding_energy_from_the_fermi_level_by_site_eV": {"Pd1": 336.65, "Pd2": 336.66}, "binding_energy_shift_by_site_eV": {"Pd1": 1.57, "Pd2": 1.58}, "initial_state_part_by_site_eV": {"Pd1": 1.22, "Pd2": 1.02}, "screening_part_by_site_eV": {"Pd1": 0.35, "Pd2": 0.56}, "counted_from": "the Fermi level", "reference_counted_from": "the Fermi level"}, "ground_state": {"method": "r²SCAN", "program": "our DFT code", "energy_above_hull_meV_per_atom": 0, "magnetic_order": "none"}, "run_times": {"this_property": ["VASP, r²SCAN ground state with its core levels, 2 runs: 15 s (1 atom, 24×24×24 k-mesh) and 5.0 min (10 atoms, 576 k-points) on 16 vCPUs.", "VASP, r²SCAN ΔSCF core-level binding energy from a ground state and a core-hole run, 3 runs: from 4.9 min (27 atoms, 4×4×4 k-mesh) to 27 min (60 atoms, 36 k-points) on 16 vCPUs, summing to 54 min.", "Together these used 16 vCPU-hours.", "Its runs, timed or not, include those on its reference."]}}